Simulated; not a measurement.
{"formula": "Cr2Ni5Rh5", "space_group": "C2/m", "property": "magnetocrystalline anisotropy and orbital moments", "method": {"name": "r²SCAN with spin–orbit coupling, in the projected form, by second variation, summed by tetrahedra, without the spins' canting", "program": "dft", "known_error": "On 20 ferromagnetic metals in our tests, given their measured structures and orders, it had the measured easy direction for 16 and the anisotropy constant within a factor of two for 10, but another order can reverse its sign. r²SCAN has no unique form for spins that can tilt. On 60 random magnets with small cells, in the DFT code but with smearing, older PAW data and coarser k-meshes, the spin–orbit part in its multicollinear form, which we trust less, differed from the projected form's by a median of 21%, and had the other sign for 6."}, "notes": ["The anisotropy is for 0 K, and includes the dipolar energy. We haven't tested the orbital moments against measurements.", "The remaining notes are on the crystal's structure and ground state.", "r²SCAN puts the magnetic metals Cr, Fe and Co too low in energy beside many of their compounds, so one that has been made can seem unstable, most of all where that element is among its competing phases.", "r²SCAN can give a metal moments that are too large, or that the real one lacks, and can choose the wrong order."], "caution": "The crystal's structure or ground state is in some doubt; see the notes after the results.", "values": {"anisotropy_constant_MJ_per_m3": 1.45, "anisotropy_energy_meV_per_magnetic_atom": 0.19, "easy_axis": "b", "hard_axis": "[−0.04 0 1]", "direction_is_clear_of_the_k_point_error": true, "orbital_moments_μB": {"spins along b": {"Cr": 0.008, "Ni1": 0.048, "Ni2": 0.046, "Ni3": 0.06, "Rh1": 0.043, "Rh2": 0.042, "Rh3": 0.046}, "spins along [1 0 0.68]": {"Cr": 0.012, "Ni1": 0.053, "Ni2": 0.04, "Ni3": 0.051, "Rh1": 0.056, "Rh2": 0.044, "Rh3": 0.04}}}, "structure": {"cell": {"a": 11.17, "b": 3.661, "c": 8.188, "beta": 117.12}, "sites": [["Cr", "4i", 0.3418, 0, 0.0054], ["Ni", "2a", 0, 0, 0], ["Ni", "4i", 0.0826, 0, 0.7486], ["Ni", "4i", 0.1647, 0, 0.4993], ["Rh", "2d", 0, 0.5, 0.5], ["Rh", "4i", 0.2503, 0, 0.2432], ["Rh", "4i", 0.4171, 0, 0.7504]], "relaxed_in": "r²SCAN", "starting_structure": "a calculated one from the Alexandria database"}, "ground_state": {"method": "r²SCAN", "program": "dft", "energy_above_hull_meV_per_atom": 86, "magnetic_order": "ferrimagnetic"}, "notes_on_the_results": {"notes": ["In the calculated order, spins are opposed in all of the Cr–Ni1 pairs at 2.56 Å and in all of the Cr–Ni2 pairs at 2.56 Å. An element's sites are numbered as they come in the structure. The real crystal's pattern can be another.", "Spin–orbit coupling is added to the collinear state by second variation. In r²SCAN the spin moments within atomic spheres are Cr −2.60, Ni1 0.60, Ni2 0.54, Ni3 0.83, Rh1 0.76, Rh2 0.41, Rh3 0.56 μB. The magnetic atoms are taken to be those of Cr, Ni1, Ni2 and Ni3.", "The easiest direction is b. Spins along [1 0 0.68] cost 0.192 meV per magnetic atom more, and along [−0.04 0 1], the hardest, 0.294. The barrier between the first two is K = 1.45 MJ/m³, to within about 0.07 from the k-points and how they are summed.", "In meV per magnetic atom, the energy along [1 0 0.68] less that along b is made of +0.165 from spin–orbit coupling in second variation with smearing, +0.018 from removing the smearing and +0.008 from the dipolar fields between the atoms (without a sample's shape). Half the change in each element's spin–orbit energy is Cr +0.015, Ni +0.012, Rh +0.133. That splits what two elements cause together equally between them, and would add up to the first part if second order were exact.", "Orbital moments are means over a site's atoms, projected on orthogonalised (Löwdin) atomic orbitals, in second variation, and positive where parallel to the atom's spin.", "The dipolar part is summed over the spin density of the run without spin–orbit coupling. It leaves out each atom's field on itself, taking an atom to be all the points that lie nearest to it.", "In its projected form, r²SCAN sees the spin density only along the direction that is being tested, so a tilt of the spins away from that direction has no exchange field. Symmetry lets the spins cant when they lie along some of these directions. The projected form leaves out the energy of that canting, which can exceed the whole anisotropy, and reverse its sign.", "The finest k-mesh has 2,304 points. The directions' energies are summed on it by tetrahedra, which have no smearing but converge more slowly with the k-mesh. The density, the spin and orbital moments and the elements' shares have a Gaussian smearing of 0.1 eV. The PAW data and the cutoff, of 528 eV, are the defaults of the DFT code.", "The remaining notes are on the crystal's structure and ground state.", "The ground state leaves out spin–orbit coupling, which is strong on Rh, and can change or remove the moments, and with them the order and any gap."]}, "run_times": {"this_property": ["r²SCAN single point (12 atoms, 288 k-points, spin-polarised): 1.7 min on 8 vCPUs (Intel Xeon).", "NumPy and SciPy, dipolar sum over the spin density: 10 s on 8 vCPUs (Intel Xeon).", "r²SCAN single point with force-theorem magnetic anisotropy, continued from the converged state (12 atoms, 288 k-points, 2,304-point k-mesh for the non-self-consistent bands, spin-polarised): 14 min on 8 vCPUs (Intel Xeon).", "Together these used 2.1 vCPU-hours."]}}